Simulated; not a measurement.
{"formula": "PbHfV2O8", "space_group": "P-3m1", "property": "refractive index and optical absorption", "method": {"name": "r²SCAN by independent particles, moved to HSE06's gap, without excitons, local fields, phonons or spin–orbit coupling", "program": "dft", "known_error": "In our tests on 54 crystals with direct gaps over 1.2 eV, it missed the refractive index measured below the gap by 3% on average, while Abbe numbers were about a quarter too high, and absorption near the edge was often only half the measured."}, "notes": ["If p, d or f levels of Pb form a band edge, spin–orbit coupling mixes them, which can brighten a weak or forbidden transition, though not one that parity forbids.", "The onsets share the error of HSE06's gap. In our tests on 35 oxides of early transition metals to which it gave over 4 eV, HSE06's gap was always wider than the measured one, mostly an edge of absorption, by 1.0 eV on average.", "The remaining notes are on the crystal's structure and ground state.", "In our tests on thirteen oxides of pentavalent V, the gap in r²SCAN was from 13% narrower than the measured one to 30% wider, and more often wider.", "With spin–orbit coupling a gap in r²SCAN is usually too narrow, so it needn't be nearer the real one than the gap without."], "caution": "Some of these results are doubtful; see the notes after them.", "structure": {"cell": {"a": 5.624, "c": 6.876}, "sites": [["Pb", "1a", 0, 0, 0], ["Hf", "1b", 0, 0, 0.5], ["V", "2d", "1/3", "2/3", 0.231], ["O", "2d", "1/3", "2/3", 0.9941], ["O", "6i", 0.1639, 0.8361, 0.3099]], "relaxed_in": "r²SCAN", "starting_structure": "a calculated one from the Alexandria database"}, "values": {"refractive_index_at_long_wavelengths": 2.03, "electronic_permittivity": 4.12, "refractive_index_at_589_nm": 2.09, "refractive_index_at_589_nm_by_polarisation": {"across c": 2.06, "along c": 2.15}, "birefringence_at_long_wavelengths": 0.092, "birefringence_at_589_nm": 0.089, "abbe_number": 25, "onset_of_direct_absorption_at_1_per_μm_eV": 4.9, "onset_above_band_gap_eV": 0.29, "onset_of_direct_absorption_at_10_per_μm_eV": 4.95, "direct_absorption_at_589_nm_per_μm": 0, "efficiency_of_an_ideal_solar_cell_0.5_μm_thick_by_direct_absorption_percent": 0.0}, "ground_state": {"method": "r²SCAN", "program": "dft", "energy_above_hull_meV_per_atom": 29, "magnetic_order": "none"}, "notes_on_the_results": {"notes": ["Every transition is moved up by 1.15 eV, which makes the least direct gap 4.71 eV, as in HSE06. The band gap in HSE06 is 4.61 eV, and without phonons nothing is absorbed between the two.", "The transition across r²SCAN's least direct gap, at Γ, is forbidden or nearly so: its Kane energy 2|p|²/m is under 0.01 eV. The first transition at that point whose mean Kane energy is 1 eV or more lies 0.25 eV higher.", "The polarisations' onsets lie close together: their spread, from where one reaches 1 per μm to where all do, is 0.07 eV.", "Up to 12 eV, the mean ε₂, smoothed by 0.1 eV, has peaks of 5.0 at 5.5 eV, 6.1 at 7.1 eV, 7.4 at 8.1 eV and 6.4 at 9.1 eV.", "Spin–orbit coupling, which is left out, narrows the least direct gap by 0.15 eV, and may move the onsets by as much."]}, "run_times": {"this_property": ["HSE06 single point with band energies (12 atoms, 36 k-points, bands at 3 k-points): 17 s on 16 vCPUs (Intel Xeon).", "r²SCAN single point with independent-particle optics (12 atoms, 100 k-points, 112 bands, k·p interpolation between the k-points): 35 s on 4 vCPUs (Intel Xeon).", "r²SCAN single point with independent-particle optics (12 atoms, 100 k-points, 1 k-point for the optics, 38 empty bands): 25 s on 4 vCPUs (Intel Xeon).", "Together these used 8.5 vCPU-minutes."]}}